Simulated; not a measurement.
{"material": "amorphous Al₃₂Hf₂₄Sc₂₂Si₂₂ oxide", "family": "amorphous high-κ oxides", "design": {"base": "Al", "second": "Hf", "second_percent": 24, "third": "Si", "third_percent": 22, "fourth": "Sc", "fourth_percent": 22, "nitrogen": 0}, "nominal_atomic_percent": {"Al": 11.72, "Hf": 8.79, "O": 63.37, "Sc": 8.06, "Si": 8.06}, "method": "One cell of this glass, which learned potentials quenched from the melt and DFT then relaxed. One cell's values scatter about the glass's. Springs kept the hot anions from pairing. So fast a quench leaves more disorder than a real glass has, and the composition may really crystallise or unmix. VASP then calculated the cells in r²SCAN+rVV10 at one k-point, without spin. A cell counts as relaxed if no force is over 0.15 eV/Å. A learned potential proposes how the ions follow a strain or a field, and directions in which it slides are pinned. That can leave one cell's modulus a fifth too high. The moduli are Voigt's averages, an upper bound. Neighbours are counted within 1.32 times the cation's usual distance to its three nearest anions, and their means are over the cations. The mean bond length averages each kind of bond's median. The formation energy is from the elements' crystals and molecules, whose runs had their own cutoff and k-meshes, with no correction. The electrons' responses are plain r²SCAN's. The spectrum is of independent electrons on a finer mesh, with the empty bands raised by HSE06's shift. Tauc's line is fitted where α is 30,000 to 200,000 per cm, and no gap is given where it ends well below the cells' lowest transitions. The index is at 633 nm, from ε∞ in a finite field, with that spectrum's dispersion.", "check_against_measurements": {"summary": "Against measurements on dense films and bulk glasses of oxides and oxynitrides, this method's mean error, and its root-mean-square error in a change, were: density 1% low and 5% (45 cases); Young's modulus 18% low and 21% (29 cases); index 1% high and 3% (34 cases); dielectric constant κ 3% low and 37% (76 cases); Tauc gap 13% low and 23% (31 cases, and 1 with no value). Over amorphous materials of all sorts, they were 1% high and 2% for 50 bond lengths, and 1% high and 13% for 53 coordination numbers. No formation energy or thermal conductivity was compared.", "properties": {"density": {"bar": "met", "least_change_taken_as_resolved": "12%"}, "Young's modulus": {"bar": "missed, with an error in a change of 21% (23% among films), against a bar of 11% and 64% for predicting no change", "least_change_taken_as_resolved": "26%"}, "refractive index": {"bar": "missed, with an error in a change of 4.1% among films, against a bar of 3.5% and 19% for predicting no change", "least_change_taken_as_resolved": "7%"}, "dielectric constant κ": {"bar": "missed, with an error in a change of 37% (45% among films), against a bar of 15% and 90% for predicting no change", "least_change_taken_as_resolved": "57%"}, "Tauc gap": {"bar": "missed, with an error in a change of 23%, against a bar of 9% and 39% for predicting no change", "least_change_taken_as_resolved": "26%"}, "mean bond length": {"bar": "missed, with an error in a change of 2.7% among films, against a bar of 2% and 22% for predicting no change", "least_change_taken_as_resolved": "4%"}, "mean coordination number": {"bar": "missed, with an error in a change of 13% (15% among films), against a bar of 10% and 69% for predicting no change", "least_change_taken_as_resolved": "17%"}}}, "atoms_in_the_cell": {"Al": 11, "Hf": 8, "O": 62, "Sc": 9, "Si": 8}, "density_g_per_cm3": 4.839, "youngs_modulus_gpa": 114.752, "mean_coordination": 5.194, "mean_bond_length_angstrom": 1.964, "formation_energy_ev_per_atom": -3.378, "bulk_modulus_gpa": 98.807, "shear_modulus_gpa": 43.918, "failures": [], "structure_from_the_learned_potential": {"cubic_cell_side_angstrom": 10.49, "positions_angstrom": {"Al": [[9.389, 1.759, 2.543], [7.795, 1.647, 6.057], [7.706, 6.326, 0.075], [1.274, 8.137, 9.943], [2.152, 3.72, 3.902], [0.124, 3.041, 6.653], [10.194, 8.954, 6.319], [2.932, 6.517, 5.778], [10.309, 9.701, 3.251], [9.813, 5.212, 9.403], [7.687, 3.344, 0.587]], "Hf": [[4.475, 6.881, 9.214], [1.931, 1.335, 2.156], [8.911, 7.055, 3.506], [0.67, 1.082, 9.197], [6.15, 9.65, 10.042], [8.1, 7.956, 8.057], [5.903, 7.513, 2.063], [6.958, 10.132, 3.537]], "O": [[6.75, 9.451, 1.558], [5.579, 3.733, 3.989], [3.019, 10.328, 1.19], [5.429, 5.426, 7.767], [2.754, 8.081, 8.921], [1.68, 1.859, 0.162], [6.589, 0.644, 5.212], [7.01, 1.47, 7.6], [8.807, 0.301, 3.471], [1.335, 2.57, 7.818], [0.23, 9.606, 9.829], [8.653, 4.764, 0.326], [4.039, 3.202, 9.256], [5.869, 6.119, 0.131], [3.649, 10.136, 5.498], [4.205, 7.327, 6.843], [7.915, 5.258, 4.121], [3.26, 5.022, 4.706], [6.003, 8.138, 8.613], [10.122, 7.396, 7.253], [7.121, 7.23, 6.498], [8.538, 1.923, 1.06], [7.959, 8.214, 10.153], [8.888, 9.606, 7.234], [7.854, 0.191, 9.681], [6.998, 8.152, 3.772], [9.646, 8.466, 2.15], [2.905, 2.128, 3.85], [4.823, 5.769, 2.554], [1.79, 5.852, 6.933], [2.369, 0.345, 8.585], [4.793, 10.425, 8.741], [8.334, 6.108, 8.86], [8.257, 2.911, 3.54], [4.438, 2.563, 6.51], [1.556, 10.104, 3.689], [10.096, 5.993, 5.136], [10.289, 5.736, 2.594], [7.165, 3.369, 5.922], [4.603, 8.31, 0.403], [2.462, 4.499, 2.25], [5.457, 6.099, 5.06], [3.188, 5.568, 10.126], [0.414, 2.728, 2.851], [0.917, 3.764, 5.192], [2.061, 7.859, 1.107], [5.531, 0.974, 0.347], [9.44, 2.012, 8.722], [7.089, 2.945, 9.47], [0.778, 4.339, 10.026], [10.13, 4.676, 7.532], [3.794, 2.392, 1.409], [7.707, 6.683, 1.838], [0.077, 0.403, 1.845], [0.227, 6.737, 10.03], [5.543, 1.096, 2.997], [1.354, 9.562, 6.343], [9.487, 1.96, 5.939], [2.398, 7.798, 4.782], [4.218, 8.538, 2.821], [6.096, 3.35, 1.416], [9.837, 8.637, 4.632]], "Sc": [[2.237, 4.112, 8.741], [4.206, 4.442, 0.972], [4.546, 1.459, 4.979], [5.66, 3.264, 7.783], [3.673, 1.281, 9.887], [9.108, 9.641, 0.619], [9.891, 4.287, 3.903], [1.193, 5.669, 1.119], [3.419, 9.562, 7.606]], "Si": [[7.901, 1.633, 8.924], [4.747, 5.131, 4.023], [2.282, 9.394, 4.982], [5.689, 6.561, 6.591], [5.339, 1.906, 1.634], [7.2, 3.842, 4.379], [3.362, 8.779, 1.484], [0.157, 5.972, 6.64]]}}, "structure_relaxed_by_dft": {"cubic_cell_side_angstrom": 10.472, "positions_angstrom": {"Al": [[9.371, 1.746, 2.536], [7.782, 1.655, 6.045], [7.696, 6.32, 0.068], [1.267, 8.13, 9.93], [2.139, 3.714, 3.902], [0.131, 3.032, 6.651], [10.187, 8.945, 6.308], [2.922, 6.505, 5.763], [10.302, 9.676, 3.235], [9.797, 5.196, 9.389], [7.68, 3.342, 0.599]], "Hf": [[4.46, 6.876, 9.203], [1.93, 1.347, 2.155], [8.905, 7.036, 3.503], [0.67, 1.082, 9.181], [6.132, 9.633, 10.024], [8.091, 7.954, 8.044], [5.898, 7.476, 2.062], [6.941, 10.092, 3.54]], "O": [[6.769, 9.44, 1.557], [5.542, 3.699, 3.983], [3.015, 10.317, 1.181], [5.412, 5.431, 7.761], [2.748, 8.079, 8.915], [1.68, 1.865, 0.161], [6.583, 0.662, 5.199], [6.992, 1.487, 7.586], [8.793, 0.282, 3.457], [1.349, 2.569, 7.809], [0.219, 9.59, 9.82], [8.644, 4.757, 0.325], [4.042, 3.206, 9.264], [5.86, 6.124, 0.136], [3.662, 10.115, 5.471], [4.189, 7.326, 6.819], [7.88, 5.243, 4.084], [3.237, 5.012, 4.698], [5.982, 8.124, 8.58], [10.115, 7.395, 7.25], [7.118, 7.229, 6.475], [8.52, 1.899, 1.045], [7.925, 8.198, 10.135], [8.878, 9.607, 7.211], [7.838, 0.183, 9.641], [6.98, 8.112, 3.767], [9.637, 8.442, 2.138], [2.9, 2.128, 3.848], [4.813, 5.748, 2.549], [1.788, 5.842, 6.926], [2.361, 0.346, 8.563], [4.782, 10.415, 8.723], [8.326, 6.1, 8.835], [8.216, 2.886, 3.512], [4.434, 2.579, 6.501], [1.562, 10.09, 3.668], [10.037, 5.978, 5.143], [10.276, 5.703, 2.606], [7.151, 3.377, 5.907], [4.596, 8.296, 0.407], [2.461, 4.467, 2.243], [5.444, 6.066, 5.059], [3.174, 5.563, 10.113], [0.406, 2.72, 2.866], [0.918, 3.772, 5.197], [2.058, 7.847, 1.115], [5.531, 0.97, 0.343], [9.427, 2.029, 8.684], [7.079, 2.949, 9.465], [0.772, 4.321, 10.025], [10.114, 4.663, 7.532], [3.79, 2.375, 1.414], [7.708, 6.663, 1.832], [0.079, 0.406, 1.831], [0.234, 6.718, 10.009], [5.53, 1.068, 2.988], [1.367, 9.538, 6.321], [9.474, 1.972, 5.905], [2.387, 7.772, 4.748], [4.232, 8.537, 2.826], [6.092, 3.342, 1.425], [9.832, 8.621, 4.621]], "Sc": [[2.232, 4.118, 8.734], [4.192, 4.417, 0.956], [4.545, 1.475, 4.968], [5.65, 3.27, 7.784], [3.659, 1.271, 9.878], [9.066, 9.639, 0.64], [9.854, 4.26, 3.916], [1.189, 5.657, 1.125], [3.424, 9.547, 7.581]], "Si": [[7.891, 1.639, 8.908], [4.724, 5.11, 4.018], [2.293, 9.373, 4.956], [5.68, 6.565, 6.579], [5.336, 1.895, 1.636], [7.168, 3.828, 4.356], [3.36, 8.769, 1.489], [0.152, 5.962, 6.638]]}}, "run_times": ["melt and quench on the learned potential PET-MAD-S 1.6 (with VASP's single points, to correct its pressure), 6 runs (98 to 101 atoms): 6,286 to 6,634 s each on 4 vCPUs (AMD EPYC).", "r²SCAN+rVV10 relaxation in VASP, 6 runs (98 to 101 atoms): 218 to 875 s each on 16 vCPUs (AMD EPYC, Intel Xeon).", "r²SCAN response to a field in VASP, 4 runs (101 atoms): 653 to 1,976 s each on 16 vCPUs (AMD EPYC, Intel Xeon).", "r²SCAN+rVV10 force constants in VASP, 4 runs (101 atoms): 565 to 839 s each on 16 vCPUs (AMD EPYC, Intel Xeon).", "r²SCAN+rVV10 elastic constants in VASP, 6 runs (98 to 101 atoms): 754 to 1,399 s each on 16 vCPUs (AMD EPYC, Intel Xeon).", "HSE06 levels in VASP, 4 runs (101 atoms): 194 to 240 s each on 16 vCPUs (AMD EPYC, Intel Xeon).", "r²SCAN optical spectrum in VASP, 4 runs (101 atoms): 527 to 787 s each on 16 vCPUs (AMD EPYC, Intel Xeon)."]}